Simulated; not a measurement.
{"formula": "Sr2MnTeO6", "space_group": "P2_1/c", "property": "band gap and magnetic moments under pressure", "method": {"name": "r²SCAN+U (U = 1.7 eV on Mn), from cells of slightly less and more volume with the shape and atoms relaxed, at 0 K", "program": "dft", "known_error": "In our tests of r²SCAN on nine mostly stiff crystals without moments, the gap's dE/d ln V was on average 1.0 eV from the measured one and its dE/dP 7 meV per GPa, though a soft crystal's error per GPa can be many times that, and those tests say nothing of a magnet's slopes."}, "notes": ["The slopes leave out spin–orbit coupling, which can change them.", "The remaining notes are on the crystal's structure and ground state.", "In our tests on oxides of divalent Mn or Ni, the gap in r²SCAN with a U was mostly too narrow, by up to 1.8 eV.", "r²SCAN+U can choose the wrong magnetic order, or give one to a crystal that really has none."], "values": {"gap_slope_with_pressure_meV_per_GPa": -10.2, "gap_slope_with_log_volume_eV": 1.37, "least_direct_gap_slope_with_log_volume_eV": 1.37, "log_moment_slope_with_log_volume": 0.08, "hydrostatic_bulk_modulus_GPa": 134}, "structure": {"cell": {"a": 5.704, "b": 5.691, "c": 9.842, "beta": 125.31}, "sites": [["Sr", "4e", 0.2541, 0.0224, 0.75], ["Mn", "2a", 0, 0, 0], ["Te", "2d", 0.5, 0, 0.5], ["O", "4e", 0.2035, 0.0099, 0.2633], ["O", "4e", 0.2678, 0.71, 0.0309], ["O", "4e", 0.3247, 0.2347, 0.0319]], "relaxed_in": "r²SCAN+U (U = 1.7 eV on Mn)", "starting_structure": "a calculated one from the Materials Project"}, "ground_state": {"method": "r²SCAN+U", "program": "dft", "energy_above_hull_meV_per_atom": 0, "band_gap_eV": 1.78, "band_gap_with_spin_orbit_eV": 1.79, "magnetic_order": "antiferromagnetic"}, "notes_on_the_results": {"notes": ["With 2% less and more volume (steps of 0.02 in ln V), and the shape and atoms relaxed, in the same magnetic order, the pressure changes by +2.81 and −2.55 GPa, which is a bulk modulus of 134 GPa. Each 1% of volume changes a by 0.28%, b by 0.38% and c by 0.32%, and the angles too.", "The r²SCAN+U gap changes by −26 meV when squeezed and by +29 meV when stretched, so dE/d ln V is 1.37 eV and dE/dP is −10.2 meV per GPa.", "The gap stays direct, so the least direct gap has nearly the same slope.", "The integral of the spin density's size, which is 0.49 μB per atom, changes by −0.17% when squeezed and by +0.17% when stretched, so d ln m/d ln V is 0.08."]}, "run_times": {"this_property": ["r²SCAN+U relaxation in a fixed cell, 7 runs (20 atoms, 150 k-points, spin-polarised): from 40 s (1 step) to 84 s (4 steps) on 16 vCPUs (Intel Xeon), summing to 7.6 min.", "r²SCAN+U single point with band energies, 3 runs (20 atoms, 150 k-points, bands at 82 k-points, spin-polarised): 34 to 67 s each on 16 vCPUs (Intel Xeon), summing to 2.3 min.", "Together these used 2.6 vCPU-hours."]}}